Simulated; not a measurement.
{"defect": "Cl in place of O", "place": "2.1 Å from the electrode's outer plane at interface 1", "stack": "monoclinic HfO₂(010) between W(110) electrodes with 5.6 more O per nm²", "series": ["Cl in place of O, in a stack of monoclinic HfO₂(010) between W(110) electrodes with 5.6 more O per nm², by its depth", "Impurities in place of O at interface 1, in a stack of monoclinic HfO₂(010) between W(110) electrodes with 5.6 more O per nm², by the element", "Cl in place of O at the interface, for monoclinic HfO₂ between electrodes, by the electrode"], "model": "The clean cell has 255 atoms and an area of 107 Å², with sides of 10.6 and 10.2 Å. It repeats the electrode and the oxide with no vacuum, so it's a shorted capacitor with two interfaces, whose outer planes of metal are 21.5 Å apart. The electrode is 5 atomic planes of bcc W(110). It's strained by +1.9% and −1.6% in the plane, to fit the oxide, which has r²SCAN's lattice. The oxide has 6 O atoms beyond its formula for each interface. From interface 1 to 2, its planes of 8 cations have 14, 16, 16, 16, 16, 16, 16 and 14 O atoms before, between and after them. The learned potential PET-MAD annealed its faces from 2200 K, with springs that kept the electrode whole and the layers from mixing. r²SCAN took the lowest of 3 such stacks, tried 28 local disturbances on it (none of the last round lowered it by over 0.06 eV), and relaxed its atoms and period. It is one model, and a real interface has many structures.", "method": "Plane-wave PAW DFT, with waves that fade out about a cutoff of 510 eV and end at 561, a shifted 2×2×1 k-mesh and 0.2 eV of Gaussian smearing, extrapolated to none. The meta-GGA r²SCAN relaxed all the atoms. The screened hybrid HSE06, the meta-GGA LAK and the GGA PBEsol are single points on its structures. Each functional's last run had a search for lower electronic states, and a free spin unless a note says otherwise. A hybrid gives the oxide the widest gap of these, and is the least suited to the metal. The learned potential PET-MAD relaxed 34 starts at this site. r²SCAN relaxed 3 of the resulting forms. Before r²SCAN's lowest form was chosen, another learned potential relaxed 64 distortions of the best so far, and r²SCAN relaxed 1 of the new forms that it gave. The lattice is the clean stack's. Every formation energy includes r²SCAN's step to a 4×4×1 mesh, which is +0.07 eV. The oxide's band edges are its bulk's in the same functional, lined up by the potential at its inner atoms. The cell is neutral, so any charge on the defect comes from the electrodes, whose Fermi level sets it. Every value is for this cell's 9.4 × 10¹³ defects per cm², with no correction to a lone defect. Inside the oxide that density favours smaller charges, lowers a positive defect's levels and raises a negative one's. No value has vibrations or temperature.", "known_errors": "Against 10 measured barriers for electrons, in stacks with stoichiometric interfaces, HSE06 was 1.34 eV off on average (42% of their size), mostly too low. That failed our check, as it did no better between like cases than predicting no change. Against 8 measured barriers for electrons, in stacks with oxidised interfaces, HSE06 was 0.80 eV off on average (25% of their size), mostly too low. That failed our check, as it did no better between like cases than predicting no change. A defect's shift of the barrier had the measured sign in 9 of 9 cases in HSE06, as a median over sites, though 7 of those medians were under 0.1 eV. No formation energy or size of a shift was checked. Where this model's barriers differ from a real gate's, a defect inside the oxide can take another charge there, and its energy differs by about its charge times that. In r²SCAN, doubling the cell's area (at one k-point) lowered the formation energies of charged defects inside the oxide by 0.07 to 0.21 eV in HfO₂ (four cases, averaging 3.5% of their mean size) and by 0.4 to 0.5 eV in SiO₂ (three, 23%). It moved two in amorphous Al₂O₃ by −0.1 and +0.7 eV, the second of which had rebuilt the small cell's glass, and two at an interface by up to 0.06 eV. A harder search, from other random starts, agreed within 0.02 eV in 22 of 23 sampled cases, and lowered one O vacancy in a glass by 1.4 eV (23%). Both used only PET-MAD. Further starts from another learned potential lowered 5 of 50 cases by over 0.1 eV, by a median of 0.4 eV (19%) and up to 4.8, and the method says whether this case had those. No search annealed, so a lower form can still be missed, above all in a glass.", "notes": ["In r²SCAN O245 and O78 have moved in a chain, so in effect one O has left its site, 1.9 Å from the electrode's outer plane at interface 1, for a place 4.7 Å away and 1.5 Å from the electrode's outer plane at interface 1. So the values are of the defect together with that rearrangement.", "In r²SCAN the bonding also changed over 5 Å from the defect (W67–O248), which is particular to this model, and the bands' shifts include that dipole. Atoms there moved by up to 2.0 Å, so in another cell the energy could differ by half an eV or more."], "conventions": "A formation energy exchanges atoms with Cl₂ molecules and O₂ molecules. Edges and peaks count from the Fermi level, and the near atoms' places from the defect, with z rising through the oxide from interface 1 to 2. The barrier runs from the Fermi level to the oxide's conduction edge. The bands' shift fades towards a far electrode because the two are shorted. The barrier's shift follows that of the bands back to the nearer interface, and a positive one raises the electrode's effective work function. A peak is one in the density of Kohn–Sham states on the oxide's atoms near the defect, between −5 and +2.8 eV, and isn't a charge transition level. An orbital of both spins that lay wholly on those atoms would count as two states.", "the_site_in_the_clean_stack_in_r²SCAN": [{"atom": "O79", "bonds_angstrom": ["Hf 2.10", "Hf 2.13", "W 2.14", "W 2.28"], "bader_charge": -1.32}], "electron_barrier_of_the_clean_interface_eV": {"HSE06": 1.46, "LAK": 1.19, "r²SCAN": 1.08, "PBEsol": 0.84}, "agreement_of_the_functionals": {"formation_energy": "the same sign in all, with a spread of 0.81 eV, or 21% of its mean size", "shift_of_the_barrier": "the same sign in all, with a spread of 0.08 eV, or 32% of its mean size"}, "relaxed_structure": {"r²SCAN": {"bonds_angstrom": {"Cl256": {"W69": 2.57, "W68": 2.57, "Hf88": 2.74, "Hf90": 2.96}}, "new_bonds_between_host_atoms_angstrom": {"W70–O245": 2.14, "W71–O78": 2.04, "Hf84–O245": 2.37, "Hf87–O107": 2.12, "Hf87–O246": 2.1, "Hf87–O248": 2.38}, "broken_bonds_angstrom": {"W67–O248": 2.88, "W68–O80": 3.04, "W73–O245": 4.08, "O78–Hf90": 3.66, "Hf87–O102": 3.62, "Hf87–O245": 5.14}, "largest_move_of_a_host_atom_angstrom": {"within 5 Å": 2.39, "beyond": 2.04}, "near_atoms_angstrom": {"Cl256": [0.0, 0.0, 0.0], "W69": [0.68, 1.55, -1.94], "W68": [0.25, -1.21, -2.26], "Hf88": [0.62, -2.39, 1.19], "O102": [-0.53, -1.2, 2.42], "O76": [2.53, 0.92, -0.8], "Hf90": [-0.32, 2.67, 1.23], "O77": [-2.85, -0.28, -0.91], "O106": [0.71, 1.49, 2.58], "O95": [-1.97, 1.53, 1.82], "O80": [2.58, -1.74, -0.38], "W73": [-1.92, 0.91, -2.32], "O245": [0.94, 3.02, -0.31], "O98": [2.09, -1.06, 2.15], "Hf87": [-3.35, 0.46, 0.88], "Hf86": [3.45, -0.25, 0.78], "W72": [-2.3, -1.84, -2.14]}}}, "other_minima_without_the_electronic_search": {"r²SCAN": [{"eV_higher": 0.12, "bonded_to": "three Hf and two W"}, {"eV_higher": 1.02, "bonded_to": "two W and one Hf"}]}, "electrons": {"HSE06": {"oxide_edges_nearest_the_defect_in_the_clean_stack_eV": {"valence": -4.22, "conduction": 1.46}, "those_edges_as_the_layer_of_defects_shifts_them_eV": {"valence": -4.44, "conduction": 1.24}, "peaks_that_it_adds_in_that_gap": "none found", "bader_electrons_gained_by_the_electrode": 0.53, "bader_charges": {"Cl256": -0.75, "W69": 0.53, "W68": 0.05, "Hf88": 2.7, "Hf90": 2.73}, "their_changes_from_the_clean_stack": {"W69": -0.11, "W68": -0.4, "Hf88": -0.05, "Hf90": -0.01}, "spin_on_the_near_atoms_muB": 0.0, "shift_of_the_oxide's_bands_eV_by_distance_from_that_interface": {"5 Å": -0.2, "8 Å": -0.19, "11 Å": -0.14, "14 Å": -0.09, "17 Å": -0.05}}, "LAK": {"oxide_edges_nearest_the_defect_in_the_clean_stack_eV": {"valence": -3.62, "conduction": 1.19}, "those_edges_as_the_layer_of_defects_shifts_them_eV": {"valence": -3.83, "conduction": 0.98}, "peaks_that_it_adds_in_that_gap": "none found", "bader_electrons_gained_by_the_electrode": 0.53, "bader_charges": {"Cl256": -0.77, "W69": 0.51, "W68": 0.06, "Hf88": 2.7, "Hf90": 2.73}, "their_changes_from_the_clean_stack": {"W69": -0.11, "W68": -0.39, "Hf88": -0.05, "Hf90": -0.02}, "spin_on_the_near_atoms_muB": 0.0, "shift_of_the_oxide's_bands_eV_by_distance_from_that_interface": {"5 Å": -0.18, "8 Å": -0.18, "11 Å": -0.13, "14 Å": -0.09, "17 Å": -0.04}}, "r²SCAN": {"oxide_edges_nearest_the_defect_in_the_clean_stack_eV": {"valence": -3.5, "conduction": 1.08}, "those_edges_as_the_layer_of_defects_shifts_them_eV": {"valence": -3.69, "conduction": 0.89}, "peaks_that_it_adds_in_that_gap": "none found", "bader_electrons_gained_by_the_electrode": 0.52, "bader_charges": {"Cl256": -0.75, "W69": 0.52, "W68": 0.05, "Hf88": 2.65, "Hf90": 2.68}, "their_changes_from_the_clean_stack": {"W69": -0.1, "W68": -0.39, "Hf88": -0.05, "Hf90": -0.02}, "spin_on_the_near_atoms_muB": 0.0, "shift_of_the_oxide's_bands_eV_by_distance_from_that_interface": {"5 Å": -0.17, "8 Å": -0.16, "11 Å": -0.12, "14 Å": -0.08, "17 Å": -0.04}}, "PBEsol": {"oxide_edges_nearest_the_defect_in_the_clean_stack_eV": {"valence": -3.14, "conduction": 0.84}, "those_edges_as_the_layer_of_defects_shifts_them_eV": {"valence": -3.28, "conduction": 0.69}, "peaks_that_it_adds_in_that_gap": "none found", "bader_electrons_gained_by_the_electrode": 0.49, "bader_charges": {"Cl256": -0.71, "W69": 0.53, "W68": 0.05, "Hf88": 2.54, "Hf90": 2.57}, "their_changes_from_the_clean_stack": {"W69": -0.09, "W68": -0.38, "Hf88": -0.05, "Hf90": -0.02}, "spin_on_the_near_atoms_muB": 0.0, "shift_of_the_oxide's_bands_eV_by_distance_from_that_interface": {"5 Å": -0.13, "8 Å": -0.13, "11 Å": -0.1, "14 Å": -0.06, "17 Å": -0.03}}}, "run_times": ["search of the defect's forms with the learned potential PET-MAD (255 atoms): 560 s on 16 vCPUs (AMD EPYC).", "relaxation with r²SCAN, 6 runs (255 atoms): 265 to 1,145 s each on 16 vCPUs (AMD EPYC, Intel Xeon).", "single point with r²SCAN, 4 runs (255 atoms): 250 to 1,802 s each on 32 vCPUs (AMD EPYC, Intel Xeon).", "relaxations with a learned potential, and not DFT (255 atoms): 11 s on one shared H100.", "single point with HSE06, 2 runs (255 atoms): 220 to 252 s each on one H200.", "single point with LAK (255 atoms): 1,233 s on 32 vCPUs (AMD EPYC).", "single point with LAK (255 atoms): 79 s on one H100.", "single point with PBEsol, 2 runs (255 atoms): 559 to 770 s each on 32 vCPUs (AMD EPYC, Intel Xeon)."]}